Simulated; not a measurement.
{"formula": "CuMg2WO6", "space_group": "P2_1/c", "property": "vacancy", "of": {"defect": "Cu vacancy", "charge": 0}, "method": {"name": "r²SCAN supercell, relaxed in a fixed cell", "program": "dft", "known_error": "In 25 pure metals the vacancy's energy was 0.3 eV from the measured one on average and up to 1.1 eV off, and five vacancies other than O's in compounds with a gap were 0.2 to 1.1 eV too low; no alloy or metallic compound was checked, and of magnetic compounds only two oxides, whose O vacancies were 0.3 and 0.9 eV too high."}, "notes": ["Only the neutral defect was calculated, though in a crystal with a gap a charged one may cost less.", "The values leave out spin–orbit coupling.", "The remaining notes are on the crystal's structure and ground state.", "r²SCAN can choose the wrong magnetic order, or give one to a crystal that really has none."], "caution": "The crystal's structure or ground state is in some doubt; see the notes after the results.", "values": {"formation_energy_with_its_atom_put_in_its_element_eV": null, "element_as": null, "change_of_net_moment_muB": null}, "structure": {"cell": {"a": 4.986, "b": 5.105, "c": 9.578, "beta": 119.97}, "sites": [["Cu", "2a", 0, 0, 0], ["Mg", "4e", 0.2029, 0.0407, 0.7198], ["W", "2d", 0.5, 0, 0.5], ["O", "4e", 0.1464, 0.1923, 0.4634], ["O", "4e", 0.205, 0.7107, 0.3884], ["O", "4e", 0.449, 0.1223, 0.3014]], "relaxed_in": "r²SCAN", "starting_structure": "a calculated one from the Materials Project"}, "ground_state": {"method": "r²SCAN", "program": "dft", "energy_above_hull_meV_per_atom": 90, "magnetic_order": "antiferromagnetic"}, "notes_on_the_results": {"notes": ["Its energy isn't settled. It changes the moments of atoms over 5.1 Å away by up to 0.6 μB, so the supercell has left the crystal's magnetic state. In a supercell of 80 atoms that repeats every 10.0 Å, the calculation gave 2.16 eV for the vacancy, against fcc Cu (space group Fm-3m). The cell's net moment changed by 1.00 μB. A lone vacancy's energy in this crystal may be very different, so nothing here counts as a value. A learned potential (PET-OMat) gave DFT its first guess. Three further starting structures for DFT had a new bond between two of the vacancy's anions. Those gave no clearly lower form.", "The remaining notes are on the crystal's structure and ground state.", "Without a U, the gap in r²SCAN of a compound with moments on an open d shell can be several times too narrow."]}, "run_times": {"this_property": ["The learned potential PET-OMat, relaxations of a supercell with a vacancy (79 atoms, 1 defect position): 79 s on 16 vCPUs (AMD EPYC).", "r²SCAN relaxation in a fixed cell, 5 runs (6 k-points, spin-polarised): from 33 s (80 atoms, 7 steps) to 2.4 min (79 atoms, 13 steps) on 16 vCPUs, summing to 8.6 min.", "r²SCAN single point, 4 runs (spin-polarised): from 37 s (40 atoms, 48 k-points) to 93 s (79 atoms, 24 k-points) on 16 vCPUs (Intel Xeon), summing to 3.8 min.", "r²SCAN single point (40 atoms, 12 k-points, spin-polarised): 74 s on 4 vCPUs (Intel Xeon).", "Together these used 3.7 vCPU-hours.", "Its runs, timed or not, include those on the perfect crystal, but not any shared ones behind its element's energy."]}}